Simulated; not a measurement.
{"formula": "Y3PdAl3", "space_group": "C2/m", "property": "Bader charges", "method": {"name": "r²SCAN, with Bader's analysis of the density", "program": "our DFT code", "known_error": "In our tests on over 100 crystals, our DFT code's and VASP's mean charges of an element differed by 0.01 e in the median, and by about 0.3 e at most, in perchlorates, where our DFT code's match a calculation with all the electrons."}, "notes": ["Sites are numbered by element in the order of the structure's list, and are given only where an element's atoms differ by 0.05 e or more.", "A Bader charge is not an oxidation state: in a salt it's usually smaller, and in an alloy it also counts how the atoms share the space.", "Our own script averages the atoms' charges, and gives any maximum of the density on a bond between two like atoms of a non-metal or metalloid to those atoms.", "Electrons between the atoms, as in an electride, count as an atom's unless the density has a maximum there."], "caution": "The crystal's structure or ground state is in some doubt; see the notes after the results.", "values": {"mean_charges_e": {"Y": 1.54, "Pd": -2.46, "Al": -0.72}, "charges_of_unlike_sites_e": {"Y1": 1.59, "Y2": 1.5, "Y3": 1.52, "Al1": 0.54, "Al2": -1.57, "Al3": -1.12}, "mean_basin_volumes_Å3": {"Y": 18.1, "Pd": 30.8, "Al": 25.7}}, "structure": {"cell": {"a": 10.956, "b": 4.415, "c": 14.304, "beta": 110.43}, "sites": [["Y", "4i", 0.0226, 0, 0.3804], ["Y", "4i", 0.1029, 0, 0.9211], ["Y", "4i", 0.2433, 0, 0.2303], ["Pd", "4i", 0.2524, 0, 0.5934], ["Al", "4i", 0.3608, 0, 0.4606], ["Al", "4i", 0.3918, 0, 0.9225], ["Al", "4i", 0.4559, 0, 0.7598]], "relaxed_in": "r²SCAN", "starting_structure": "a calculated one from the Alexandria database"}, "ground_state": {"method": "r²SCAN", "program": "our DFT code", "energy_above_hull_meV_per_atom": 35, "magnetic_order": "ferromagnetic", "kind_of_order_is_decided_in_this_method": false}, "notes_on_the_results": {"notes": ["The remaining notes are on the crystal's structure and ground state.", "The magnetic order is undecided, since the lowest states are too close to rank with confidence. DFT often gives a metal weak moments that the real one lacks, so this one's may not be real."]}, "run_times": {"this_property": ["Our DFT code, r²SCAN single point with Bader charges (14 atoms, 288 k-points, spin-polarised): 56 s on 16 vCPUs (AMD EPYC)."]}}